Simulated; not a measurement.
{"formula": "Y2ScIn2", "space_group": "P4/mbm", "property": "orbital make-up of the electronic states", "method": {"name": "r²SCAN, with Löwdin's projections of the states", "program": "our DFT code", "known_error": "In our tests on 61 crystals, our DFT code and VASP agreed within 0.05 eV on a centre and 1 point on a share nine times in ten, but another choice of orbitals often changes a share by 10 to 60% of itself, and typically moves a centre by 0.1 eV, or by 0.3 for an early metal's d and 0.7 for a metal's p."}, "notes": ["Our DFT code projects the states on free atoms' orbitals, made orthogonal by Löwdin's method, and our own script averages over energy, so counts and shares are approximate.", "A shell's centre is the mean energy of the middle 80% of its filled states, over all its element's atoms, and its marks are the means around their 10% and 90% points. Its count includes its share of the bonds, so a formally empty shell has one too.", "Energies are from the Fermi level, and states are counted down to −17 eV. A shell may have gaps between its marks, so its centre is a mean and needn't be a level. Weight in a distant band can pull a mark far out, and the centre too.", "Densities of states are of both spins, and are converged to about 5%, except beside narrow peaks and in dips. Those at the Fermi level are averaged over about 0.1 eV, so beside a steep edge they take in its tail.", "The rest of the states lies in shells that aren't named, such as most elements' outer s, or in no orbital, as between the atoms. Most metals' empty p shells aren't projected on, so their neighbours' counts and shares take in part of that weight.", "The d shells of Y and Sc are wide enough to take in part of the neighbours' states, so their weight in the filled states and at the Fermi level can be too high.", "These states are calculated without spin–orbit coupling, which would split In 5p."], "structure": {"cell": {"a": 7.876, "c": 4.419}, "sites": [["Y", "4g", 0.1737, 0.6737, 0], ["Sc", "2b", 0, 0, 0.5], ["In", "4h", 0.3707, 0.8707, 0.5]], "relaxed_in": "r²SCAN", "starting_structure": "a calculated one from the Alexandria database"}, "values": {"filled_shells": {"Y 4d": {"electrons_per_atom": 2.0, "centre_eV": -1.26, "lower_mark_eV": -4.8, "upper_mark_eV": -0.2}, "Sc 3d": {"electrons_per_atom": 1.5, "centre_eV": -0.85, "lower_mark_eV": -3.4, "upper_mark_eV": -0.1}, "In 5s": {"electrons_per_atom": 1.2, "centre_eV": -5.57, "lower_mark_eV": -7.0, "upper_mark_eV": -3.2}, "In 5p": {"electrons_per_atom": 2.6, "centre_eV": -1.52, "lower_mark_eV": -4.2, "upper_mark_eV": -0.4}}, "states_at_the_fermi_level_per_eV_per_atom": 0.71, "mean_states_per_eV_per_atom_in_ranges_from_the_fermi_level": {"−1.5 to 0 eV": 0.98, "−0.3 to 0 eV": 1.16, "0 to 0.3 eV": 0.53, "0 to 1.5 eV": 0.86}, "shares_at_the_fermi_level_percent": {"Y 4d": 49, "Sc 3d": 26, "In 5p": 15, "the rest": 10}, "states_at_the_fermi_level_per_eV_per_atom_of_its_element": {"Y 4d": 0.88, "Sc 3d": 0.93, "In 5s": 0.004, "In 5p": 0.26}}, "ground_state": {"method": "r²SCAN", "program": "our DFT code", "energy_above_hull_meV_per_atom": 40, "magnetic_order": "none"}, "notes_on_the_results": {"notes": ["Within 1.5 eV of the Fermi level the density of states, per eV and atom and averaged over about 0.1 eV, is highest (1.50) at +0.65 eV. It stays above half of that from +0.43 to +1.18 eV. Within 1.5 eV of the Fermi level it is lowest (0.49) at +1.35 eV."]}, "run_times": {"this_property": ["Our DFT code, r²SCAN single point with density of states (10 atoms, 200 k-points, 1,215-point k-mesh for the density of states): 22 s on 16 vCPUs (AMD EPYC)."]}}